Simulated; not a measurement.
{"formula": "Ba3H5Cl", "space_group": "Cmcm", "property": "orbital make-up of the electronic states", "method": {"name": "r²SCAN, with Löwdin's projections of the states", "program": "our DFT code", "known_error": "In our tests on 61 crystals, our DFT code and VASP agreed within 0.05 eV on a centre and 1 point on a share nine times in ten, but another choice of orbitals often changes a share by 10 to 60% of itself, and typically moves a centre by 0.1 eV, or by 0.3 for an early metal's d and 0.7 for a metal's p."}, "notes": ["Our DFT code projects the states on free atoms' orbitals, made orthogonal by Löwdin's method, and our own script averages over energy, so counts and shares are approximate.", "A shell's centre is the mean energy of the middle 80% of its filled states, over all its element's atoms, and its marks are the means around their 10% and 90% points. Its count includes its share of the bonds, so a formally empty shell has one too.", "Energies are from the valence-band top, and states are counted down to −12 eV, or −17 for Ba 5p and Cl 3p. A shell may have gaps between its marks, so its centre is a mean and needn't be a level. Weight in a distant band can pull a mark far out, and the centre too.", "The shares of the highest filled and the lowest empty state are means over any states that are degenerate with them. Those within 0.3 eV can differ, since a flatter band nearby can outweigh that state.", "The rest of the states lies in shells that aren't named, such as most elements' outer s, or in no orbital, as between the atoms. Most metals' empty p shells aren't projected on, so their neighbours' counts and shares take in part of that weight.", "The empty d shell of Ba is projected on for the shares, and not for the counts.", "The d shell of Ba is wide enough to take in part of the neighbours' states, so its weight in the filled states can be too high.", "These states are calculated without spin–orbit coupling, which would split Ba 5p.", "The remaining notes are on the crystal's structure and ground state.", "The gap in r²SCAN is typically 20 to 30% too narrow, by our tests."], "structure": {"cell": {"a": 4.307, "b": 14.401, "c": 12.18}, "sites": [["Ba", "4c", 0, 0.0841, 0.25], ["Ba", "8f", 0, 0.3765, 0.0477], ["H", "4a", 0, 0, 0], ["H", "8f", 0, 0.1926, 0.0677], ["H", "8f", 0, 0.458, 0.6406], ["Cl", "4c", 0, 0.8532, 0.25]], "relaxed_in": "r²SCAN", "starting_structure": "a calculated one from the Alexandria database"}, "values": {"filled_shells": {"Ba 5p": {"electrons_per_atom": 6.0, "centre_eV": -12.09, "lower_mark_eV": -12.5, "upper_mark_eV": -11.8}, "H 1s": {"electrons_per_atom": 1.6, "centre_eV": -1.33, "lower_mark_eV": -2.1, "upper_mark_eV": -0.7}, "Cl 3p": {"electrons_per_atom": 5.8, "centre_eV": -3.64, "lower_mark_eV": -3.8, "upper_mark_eV": -3.4}}, "shares_within_0.3_eV_of_the_valence_band_top_percent": {"H 1s": 72, "Ba 5d": 24, "the rest": 4}, "shares_within_0.3_eV_of_the_conduction_band_bottom_percent": {"Ba 5d": 82, "H 1s": 3, "Cl 3p": 2, "the rest": 13}, "shares_of_the_highest_filled_state_percent": {"H 1s": 76, "Ba 5d": 19, "the rest": 4}, "shares_of_the_lowest_empty_state_percent": {"Ba 5d": 77, "Cl 3p": 1, "the rest": 22}}, "ground_state": {"method": "r²SCAN", "program": "our DFT code", "energy_above_hull_meV_per_atom": 30, "magnetic_order": "none"}, "notes_on_the_results": {"notes": ["The highest energy at which Ba 5p holds most of the states is −11.69 eV, and the next band begins 7.75 eV above that."]}, "run_times": {"this_property": ["Our DFT code, r²SCAN single point with density of states, 2 runs (18 atoms, 108 k-points, 980-point k-mesh for the density of states): 21 to 45 s each on 16 vCPUs.", "Of these, the runs added for the analysis of the shells (methods run: r²SCAN) used 12 vCPU-minutes.", "Of these, the runs added for the analysis of the band edges (methods run: r²SCAN) used 5.6 vCPU-minutes.", "A calculation may also rest on runs that weren't added for it."]}}